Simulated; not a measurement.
{"formula": "CH3KN2O", "space_group": "Pbca", "property": "effective masses", "method": {"name": "r²SCAN+rVV10 without spin–orbit coupling or phonons, as the bare bands' conductivity masses, averaged over each edge's carriers at 300 K", "program": "The DFT code and BoltzTraP2 26.3.1", "known_error": "We have no test on bands as narrow as its holes', whose masses depend strongly on the functional, and whose real carriers often hop as small polarons, while in our tests the electrons' masses of 12 semiconductors were 8% off HSE06's."}, "notes": ["A carrier's mass is the harmonic mean over directions.", "The distance to the next band is the least at one k-point, among the states within 0.1 eV of the edge.", "Values are capped at 50 mₑ. A heavier mass is only rough, and the interpolation's noise can make it far too light.", "Coordinates of k are in the reciprocal axes of the conventional cell.", "The remaining notes are on the crystal's structure and ground state.", "The gap in r²SCAN+rVV10 is typically 20 to 30% too narrow, by our tests."], "structure": {"cell": {"a": 7, "b": 7.096, "c": 13.443}, "sites": [["K", "8c", 0.1036, 0.046, 0.1913], ["C", "8c", 0.1157, 0.2124, 0.4042], ["O", "8c", 0.0365, 0.6237, 0.1229], ["N", "8c", 0.155, 0.2089, 0.5054], ["N", "8c", 0.2206, 0.1928, 0.8401], ["H", "8c", 0.108, 0.0918, 0.5422], ["H", "8c", 0.167, 0.6328, 0.8763], ["H", "8c", 0.2156, 0.7417, 0.0279]], "relaxed_in": "r²SCAN+rVV10", "starting_structure": "a calculated one from the Materials Project"}, "values": {"electron_mass_mₑ": 0.74, "electron_masses_by_direction_mₑ": {"along a": 0.65, "along c": 0.71, "along b": 0.91}, "electron_density_of_states_mass_mₑ": 0.73, "effective_density_of_conduction_states_at_300_K_per_cm3": 1.6e+19, "conduction_bottom_at": "Γ", "distance_to_the_next_conduction_band_eV": 0.4, "hole_mass_mₑ": 8.1, "hole_masses_by_direction_mₑ": {"along b": 3.1, "along a": 36, "along c": "over 50"}, "hole_density_of_states_mass_mₑ": 14, "effective_density_of_valence_states_at_300_K_per_cm3": 1.3e+21, "valence_top_at": "zone-boundary point k = (0, 0, 0.5)", "distance_to_the_next_valence_band_eV": 0.0}, "ground_state": {"method": "r²SCAN+rVV10", "program": "dft", "energy_above_hull_meV_per_atom": 31, "magnetic_order": "none"}, "notes_on_the_results": {"notes": ["The valence band comes within 0.02 eV of its top at Γ too.", "Holes, whose edge lies at the zone-boundary point k = (0, 0, 0.5): 3.09 mₑ along b, 36.5 along a and 58 along c, with a harmonic mean of 8.13. Their band comes within 0.02 eV of that edge at Γ, where the gap counts as direct. Their density-of-states mass, with all bands and valleys, is 13.9 mₑ. Two bands meet at the edge, to within 5 meV."]}, "run_times": {"this_property": ["r²SCAN+rVV10 single point with band energies, 7 runs (64 atoms, 18 k-points): from 13 s (bands at 1 k-point) to 89 s (bands at 320 k-points) on 16 vCPUs (AMD EPYC), summing to 5.2 min.", "BoltzTraP2, band interpolation and Boltzmann transport (64 atoms, 10 bands, 365 irreducible k-points): 6 s on 4 vCPUs (Intel Xeon).", "Together these used 83 vCPU-minutes."]}}